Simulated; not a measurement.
{"formula": "MgPd2Sn", "space_group": "Fm-3m", "property": "plasma frequency and Fermi velocity", "method": {"name": "r²SCAN", "program": "The DFT code and BoltzTraP2 26.3.1", "known_error": "In our tests on 28 metals, its plasma frequencies missed the measured ones by 13% in the median and were mostly too high, most of all in the magnets Fe and FeSn, at 1.7 and 2.6 times the measured."}, "notes": ["BoltzTraP2 interpolated the bands from 120 irreducible k-points. The sums over the Fermi surface are at 300 K, without spin–orbit coupling. The plasma frequency is Drude's, unscreened. All electrons are taken to have one mean free path λ, which isn't calculated. Correlations that make electrons heavier are left out."], "structure": {"cell": {"a": 6.44}, "sites": [["Mg", "4a", 0, 0, 0], ["Pd", "8c", 0.25, 0.25, 0.25], ["Sn", "4b", 0.5, 0.5, 0.5]], "relaxed_in": "r²SCAN", "starting_structure": "a calculated one from the Open Quantum Materials Database"}, "values": {"plasma_frequency_eV": 7.56, "rms_fermi_velocity_1e5_m_per_s": 10.5, "resistivity_times_mean_free_path_1e-16_ohm_m2": 9.09}, "ground_state": {"method": "r²SCAN", "program": "dft", "energy_above_hull_meV_per_atom": 0, "magnetic_order": "none"}, "notes_on_the_results": {"notes": ["On their own k-mesh, these sums have 0.33 states per eV and atom at the Fermi level."]}, "run_times": {"this_property": ["r²SCAN single point with band energies, 3 runs (4 atoms, 9×9×9 k-mesh): from 8 s (bands at 47 k-points) to 12 s (bands at 320 k-points) on 4 vCPUs (AMD EPYC), summing to 28 s.", "BoltzTraP2, band interpolation and Boltzmann transport, 2 runs (4 atoms, 3 bands): 6 s (47 irreducible k-points) and 8 s (120 irreducible k-points) on 4 vCPUs (AMD EPYC).", "Together these used 2.8 vCPU-minutes."]}}